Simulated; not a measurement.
{"formula": "KNaCaMg5Si8O22F2", "space_group": "C2", "property": "electric field gradients and quadrupole couplings", "method": {"name": "r²SCAN", "program": "dft", "known_error": "In our tests on 74 crystals, 83 quadrupole couplings of various elements lay typically 10% from the measured ones, and within 25% four times in five, though small ones can be far off."}, "notes": ["The gradients are for atoms at rest. Vzz is the tensor's principal value of largest size. A coupling is the size of eQVzz/h, for the isotope's tabulated quadrupole moment Q (Stone, IAEA, INDC(NDS)-0833, 2021). A site's number counts its element's sites in the structure's order.", "The remaining notes are on the crystal's structure and ground state.", "The gap in r²SCAN is typically 20 to 30% too narrow, by our tests."], "caution": "Some of these results are doubtful; see the notes after them.", "structure": {"cell": {"a": 9.989, "b": 17.953, "c": 5.267, "beta": 104.95}, "sites": [["K", "2a", 0, 0, 0], ["Na", "2b", 0, 0.2218, 0.5], ["Ca", "2b", 0, 0.7745, 0.5], ["Mg", "2a", 0, 0.3155, 0], ["Mg", "2a", 0, 0.4959, 0], ["Mg", "2a", 0, 0.6735, 0], ["Mg", "2b", 0, 0.4058, 0.5], ["Mg", "2b", 0, 0.5852, 0.5], ["Si", "4c", 0.2151, 0.1689, 0.1966], ["Si", "4c", 0.2149, 0.8248, 0.192], ["Si", "4c", 0.2242, 0.082, 0.6987], ["Si", "4c", 0.2242, 0.9116, 0.6978], ["O", "4c", 0.1094, 0.5819, 0.2186], ["O", "4c", 0.1103, 0.4113, 0.2202], ["O", "4c", 0.1164, 0.6673, 0.7231], ["O", "4c", 0.1197, 0.3291, 0.7308], ["O", "4c", 0.1344, 0.7488, 0.2031], ["O", "4c", 0.1437, 0.2469, 0.2041], ["O", "4c", 0.1531, 0.8649, 0.8969], ["O", "4c", 0.1567, 0.8786, 0.4039], ["O", "4c", 0.1585, 0.1267, 0.9068], ["O", "4c", 0.1607, 0.1133, 0.4038], ["O", "4c", 0.1662, 0.9966, 0.6951], ["F", "4c", 0.1012, 0.4967, 0.7139]], "relaxed_in": "r²SCAN", "starting_structure": "a calculated one from the Materials Project"}, "values": {"sites": {"K": {"Vzz_1e21_V_per_m2": -3.31, "asymmetry": 0.78, "isotope": "39K", "quadrupole_coupling_size_MHz": 4.82, "highest_NQR_line_MHz": 2.64}, "Na": {"Vzz_1e21_V_per_m2": -1.01, "asymmetry": 0.92, "Vzz_axis": "towards a neighbouring O", "isotope": "23Na", "quadrupole_coupling_size_MHz": 2.54, "highest_NQR_line_MHz": 1.44}, "Ca": {"Vzz_1e21_V_per_m2": 4.01, "asymmetry": 0.88, "isotope": "43Ca", "quadrupole_coupling_size_MHz": 3.96, "highest_NQR_line_MHz": 0.778}, "Mg1": {"Vzz_1e21_V_per_m2": -0.84, "asymmetry": 0.22, "isotope": "25Mg", "quadrupole_coupling_size_MHz": 4.03, "highest_NQR_line_MHz": 1.2}, "Mg2": {"Vzz_1e21_V_per_m2": 1.17, "asymmetry": 0.3, "isotope": "25Mg", "quadrupole_coupling_size_MHz": 5.61, "highest_NQR_line_MHz": 1.66}, "Mg3": {"Vzz_1e21_V_per_m2": 0.43, "asymmetry": 0.3, "isotope": "25Mg", "quadrupole_coupling_size_MHz": 2.09, "highest_NQR_line_MHz": 0.615}, "Mg4": {"Vzz_1e21_V_per_m2": -0.45, "asymmetry": 0.57, "isotope": "25Mg", "quadrupole_coupling_size_MHz": 2.18, "highest_NQR_line_MHz": 0.618}, "Mg5": {"Vzz_1e21_V_per_m2": 0.69, "asymmetry": 0.61, "isotope": "25Mg", "quadrupole_coupling_size_MHz": 3.31, "highest_NQR_line_MHz": 0.934}, "Si1": {"Vzz_1e21_V_per_m2": -4.73, "asymmetry": 0.35}, "Si2": {"Vzz_1e21_V_per_m2": -5.69, "asymmetry": 0.36}, "Si3": {"Vzz_1e21_V_per_m2": 1.56, "asymmetry": 0.56}, "Si4": {"Vzz_1e21_V_per_m2": -1.89, "asymmetry": 0.23}, "O1": {"Vzz_1e21_V_per_m2": 4.53, "asymmetry": 0.08, "isotope": "17O", "quadrupole_coupling_size_MHz": 2.81, "highest_NQR_line_MHz": 0.841}, "O2": {"Vzz_1e21_V_per_m2": 4.63, "asymmetry": 0.15, "isotope": "17O", "quadrupole_coupling_size_MHz": 2.87, "highest_NQR_line_MHz": 0.856}, "O3": {"Vzz_1e21_V_per_m2": 5.12, "asymmetry": 0.24, "isotope": "17O", "quadrupole_coupling_size_MHz": 3.17, "highest_NQR_line_MHz": 0.94}, "O4": {"Vzz_1e21_V_per_m2": 5.42, "asymmetry": 0.31, "isotope": "17O", "quadrupole_coupling_size_MHz": 3.35, "highest_NQR_line_MHz": 0.988}, "O5": {"Vzz_1e21_V_per_m2": 5.38, "asymmetry": 0.07, "isotope": "17O", "quadrupole_coupling_size_MHz": 3.33, "highest_NQR_line_MHz": 0.998}, "O6": {"Vzz_1e21_V_per_m2": 4.91, "asymmetry": 0.23, "isotope": "17O", "quadrupole_coupling_size_MHz": 3.04, "highest_NQR_line_MHz": 0.902}, "O7": {"Vzz_1e21_V_per_m2": 8.12, "asymmetry": 0.31, "isotope": "17O", "quadrupole_coupling_size_MHz": 5.03, "highest_NQR_line_MHz": 1.48}, "O8": {"Vzz_1e21_V_per_m2": 7.75, "asymmetry": 0.24, "isotope": "17O", "quadrupole_coupling_size_MHz": 4.8, "highest_NQR_line_MHz": 1.42}, "O9": {"Vzz_1e21_V_per_m2": 8.55, "asymmetry": 0.19, "isotope": "17O", "quadrupole_coupling_size_MHz": 5.29, "highest_NQR_line_MHz": 1.58}, "O10": {"Vzz_1e21_V_per_m2": 8.04, "asymmetry": 0.28, "isotope": "17O", "quadrupole_coupling_size_MHz": 4.98, "highest_NQR_line_MHz": 1.47}, "O11": {"Vzz_1e21_V_per_m2": 8.45, "asymmetry": 0.22, "isotope": "17O", "quadrupole_coupling_size_MHz": 5.23, "highest_NQR_line_MHz": 1.55}, "F": {"Vzz_1e21_V_per_m2": -2.01, "asymmetry": 0.06}}}, "ground_state": {"method": "r²SCAN", "program": "dft", "energy_above_hull_meV_per_atom": 0, "magnetic_order": "none"}, "notes_on_the_results": {"notes": ["Where the asymmetry is near 1, Vzz's sign and axis say little.", "The remaining notes are on the crystal's structure and ground state.", "The crystal's relaxation began in space group P1 with 40 atoms in the primitive cell, and ended within 0.03 Å of the higher symmetry of space group C2."]}, "run_times": {"this_property": ["r²SCAN single point with electric field gradients (40 atoms, 108 k-points): 74 s on 16 vCPUs (Intel Xeon)."]}}